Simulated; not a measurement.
{"property": "core-level binding energies and their shifts (XPS)", "surface": "bare Si(111), with adatoms and rest atoms (2×2)", "species": "Hacac (acetylacetone (enol)), after a reaction on the surface. It is split into C5H7O2 (bonded to the surface's Si) and H (bonded to the surface's Si). Within the adsorbate 1 O–H bond opened. Within the slab 1 Si–Si bond opened.", "structure_from": "r²SCAN+rVV10 in our DFT code relaxed it, after a search with a learned potential. That search was for the whole adsorbate and met this product on the way, so other products may lie lower, and the barrier to it wasn't calculated. In that functional it lies at -2.59 eV from the clean slab and the free adsorbate.", "series": ["Core levels of the products of the adsorption of Hacac on Si(111), changing how the surface is ended"], "slab": "The slab was cut from the bulk crystal, with 3 bilayers, adatoms on T4 sites and an H-capped back. The lowest bilayer and its H are held. Here its cell has 75 Si, 20 H, 5 C and 2 O in all, on 1.54 nm², which makes 0.65 of the added species per nm². The (2×2) pattern is a model of the real face's larger 7×7 reconstruction.", "definition": "A binding energy is the energy that takes one electron out of that atom's core shell, with the other electrons relaxed and the nuclei held, as in the main line of an X-ray photoelectron spectrum (XPS). It counts from the clean face's vacuum level, with the substrate's own lines held where they are on the clean face, as spectra are aligned in practice. A measured spectrum counts from the sample's Fermi level, and so lies several eV lower, so it's the distances between the lines here, the substrate's included, that compare with one. A shift is this line less the other, so that a positive one is a higher binding energy. Its initial-state part is the change in the depth of the shell's Kohn–Sham level without a hole, and its final-state part is the rest, which is negative where the hole is better screened. Satellites, multiplets and vibrations are left out.", "method": "Plane-wave PAW DFT in VASP 6.6.1, in r²SCAN, HSE06 and PBEsol, all on that one structure, with a cutoff of 450 eV, real-space projectors, Gaussian smearing of 0.05 eV, a shifted 2×2 mesh, and the Coulomb kernel cut off across the vacuum. The PAW files are Si_GW, H, C and O. Each energy is the difference of two self-consistent total energies, with and without the hole (ΔSCF). The hole is spherical and has no spin, and the rest of the core is frozen. The runs have no spin. The electron leaves the slab. Our own classical correction turns the thin slab, with a hole in every cell, into a thick solid with one hole. It treats the hole as a charge in a layered dielectric (after Komsa and Pasquarello, Phys. Rev. Lett. 110, 095505, 2013), whose permittivity is the slab's own answer to a field in r²SCAN. With a hole the bands' fillings are held, with few or no empty bands, so VASP's warnings of too few bands and of their order are expected. The energy is minimised until a step gains under 3 meV, or for at most 16 steps (twice, if those still gain over 30), in PBEsol from the ground state's orbitals, and then in each other functional from the last one's. That aims at the state which grows out of the ground state, though where the hole pulls an empty level down, electrons can drift into it. HSE06 took one point of that mesh, plus r²SCAN's change from there to the whole mesh. Charges are Bader's, from critic2, and count the hole's own. They're only a rough guide to a shift, since a hole makes its atom's basin swell, and the border between two atoms of one element moves easily. So a species' gain of Bader electrons overstates what the hole draws from the slab, most of all where its atom is bonded to the surface. A bond here is a distance within about 0.4 Å of the sum of two covalent radii.", "scale": "The calculation gives only differences, so each functional is made to match one measured line of each element, which no shift depends on: O 1s at 539.9 eV in H2O gas (as given by Ozaki et al., 2016); C 1s at 290.84 eV in CH4 gas (as given by Wang and Chong, 2025); Si 2p3/2 at 107.1 eV in SiH4 gas (our estimate from the 107.3 eV that Ozaki et al., 2016 give for Si 2p, which we take for the doublet's centre).", "known_errors": "Our lab check was on bare and ended faces of Si, Ge, diamond and SiC, small organic molecules on Si and Ge, and bare III–V faces. r²SCAN missed 31 measured shifts between two lines of one element in one sample by 0.12 eV on average, or 25% of their mean size (HSE06 by 0.12 eV and PBEsol by 0.14 eV), and by 0.6 at most, and had the right sign in 24 of the 25 of 0.2 eV or more. It missed 6 distances between lines of unlike elements by 0.17 eV on average, or 0.06% (HSE06 by 0.16 eV and PBEsol by 0.24 eV), and by 0.3 at most. In a change of those from one species or surface to another it missed by 0.23 eV, or 25% of the changes' mean size. That met our own marks. On the molecules by which we chose the PAW files, r²SCAN's shifts differed on average from those of all-electron PySCF, whose whole core relaxes, by 0.03 eV for O (2%; 8 molecules; 0.05 eV in the final-state part alone), 0.05 eV for C (1%; 10 molecules; 0.03 eV in the final-state part alone) and 0.18 eV for Si (7%; 6 molecules; 0.11 eV in the final-state part alone). In tests on a few insulators and semiconductors, a line moved by 0.03 eV on average and 0.16 at most with the holes twice as far apart, at the same coverage (21 holes, in PBEsol); by 0.03 eV on average and 0.10 at most with a thicker slab (9 holes, in PBEsol); by 0.01 eV on average and 0.08 at most with a finer k-mesh (15 holes, in PBEsol); by 0.03 eV on average and 0.13 at most with a cutoff of 600 eV and exact projectors (9 holes, in r²SCAN). No shift of a surface species from a free molecule was checked against measurements, and such a one also has the error of the face's vacuum level. The lines are for this coverage, and include the field of the species in the other cells. In three PBEsol tests outside metals, a quarter of the coverage moved a line by 0.14 to 0.37 eV, or 14 to 27% of the species' change to the vacuum level. A line also depends on its structure: bonds 0.02 Å shorter moved one molecule's Hf 4f by 0.22 eV.", "substrate": {"about": "Its own lines are of a hole on one atom near the clean slab's middle, which is only 4 Å under its outermost atoms, moved by their initial-state shifts to the mean of that element's atoms there.", "binding_energy_eV": {"Si 2p3/2": {"r²SCAN": 104.08, "HSE06": 104.1, "PBEsol": 104.23}}, "electronic_permittivity_in_the_slab's_middle_in_r²SCAN": 14.4, "change_of_the_vacuum_level_from_the_clean_face's_in_r²SCAN_eV": -1.22}, "lines": [{"line": "O 1s", "atom": "O1", "which_is": "O in C5H7O2, bonded to C, and to Si of the surface", "atoms_like_it_with_itself": 2, "bond_lengths_ang": {"C": [1.31], "surface Si": [1.74]}, "height_over_the_clean_face's_outermost_heavy_atom_ang": 1.4, "doubt": "Its energy was slow to settle, probably as electrons drifted into a level that the hole pulls down. So every functional's value may include some or all of that transfer, and a measured line may be split, or lie higher. ", "binding_energy_eV": {"r²SCAN": 537.64, "HSE06": 537.72, "PBEsol": 537.58}, "shifts": [{"from": "free Hacac's O bonded to C", "eV": {"r²SCAN": 0.43, "HSE06": 0.53, "PBEsol": 0.25}, "initial-state_part_in_r²SCAN_eV": 2.68, "final-state_part_in_r²SCAN_eV": -2.25}], "in_r²SCAN": {"bader_charge_without_and_with_the_hole_e": [-1.36, -0.83], "species'_gain_of_bader_electrons_with_the_hole": 0.49, "range_of_the_like_atoms'_initial-state_shifts_from_this_one_eV": [0.0, 0.07], "correction_for_the_hole's_images_already_included_eV": 1.97}}, {"line": "C 1s", "atom": "C2", "which_is": "C in C5H7O2, bonded to O and 2 C", "atoms_like_it_with_itself": 2, "bond_lengths_ang": {"O": [1.31], "C": [1.4, 1.47]}, "height_over_the_clean_face's_outermost_heavy_atom_ang": 2.3, "doubt": "Its energy was slow to settle, probably as electrons drifted into a level that the hole pulls down. So every functional's value may include some or all of that transfer, and a measured line may be split, or lie higher. ", "binding_energy_eV": {"r²SCAN": 291.07, "HSE06": 291.35, "PBEsol": 290.97}, "shifts": [{"from": "free Hacac's C bonded to O and 2 C (the mean of 2 such atoms, at 292.87 eV in r²SCAN)", "eV": {"r²SCAN": -1.79, "HSE06": -1.69, "PBEsol": -1.88}, "initial-state_part_in_r²SCAN_eV": 1.85, "final-state_part_in_r²SCAN_eV": -3.64}], "in_r²SCAN": {"bader_charge_without_and_with_the_hole_e": [0.59, -0.5], "species'_gain_of_bader_electrons_with_the_hole": 0.85, "correction_for_the_hole's_images_already_included_eV": 1.85}}, {"line": "C 1s", "atom": "C3", "which_is": "C in C5H7O2, bonded to 3 H and C", "atoms_like_it_with_itself": 2, "bond_lengths_ang": {"H": [1.09, 1.09, 1.11], "C": [1.47]}, "height_over_the_clean_face's_outermost_heavy_atom_ang": 2.5, "doubt": "Its energy was slow to settle, probably as electrons drifted into a level that the hole pulls down. So every functional's value may include some or all of that transfer, and a measured line may be split, or lie higher. ", "binding_energy_eV": {"r²SCAN": 290.19, "HSE06": 290.31, "PBEsol": 290.09}, "shifts": [{"from": "free Hacac's C bonded to 3 H and C (the mean of 2 such atoms, at 291.05 eV in r²SCAN, which lie from 290.88 to 291.21)", "eV": {"r²SCAN": -0.85, "HSE06": -0.78, "PBEsol": -0.95}, "initial-state_part_in_r²SCAN_eV": 1.17, "final-state_part_in_r²SCAN_eV": -2.02}], "in_r²SCAN": {"bader_charge_without_and_with_the_hole_e": [0.0, -1.14], "species'_gain_of_bader_electrons_with_the_hole": 0.4, "range_of_the_like_atoms'_initial-state_shifts_from_this_one_eV": [0.0, 0.28], "correction_for_the_hole's_images_already_included_eV": 2.2}}, {"line": "C 1s", "atom": "C4", "which_is": "C in C5H7O2, bonded to H and 2 C", "atoms_like_it_with_itself": 1, "bond_lengths_ang": {"H": [1.08], "C": [1.39, 1.4]}, "height_over_the_clean_face's_outermost_heavy_atom_ang": 2.8, "doubt": "Its energy was slow to settle, probably as electrons drifted into a level that the hole pulls down. So every functional's value may include some or all of that transfer, and a measured line may be split, or lie higher. ", "binding_energy_eV": {"r²SCAN": 289.73, "HSE06": 289.91, "PBEsol": 289.65}, "shifts": [{"from": "free Hacac's C bonded to H and 2 C", "eV": {"r²SCAN": -0.41, "HSE06": -0.25, "PBEsol": -0.59}, "initial-state_part_in_r²SCAN_eV": 1.86, "final-state_part_in_r²SCAN_eV": -2.27}], "in_r²SCAN": {"bader_charge_without_and_with_the_hole_e": [0.12, -1.27], "species'_gain_of_bader_electrons_with_the_hole": 0.56, "correction_for_the_hole's_images_already_included_eV": 2.13}}, {"line": "Si 2p3/2", "atom": "Si5", "which_is": "surface Si bonded to 2 Si, and to 2 O of the species", "atoms_like_it_with_itself": 1, "bond_lengths_ang": {"Si": [2.43, 2.43], "species O": [1.74, 1.74]}, "height_over_the_clean_face's_outermost_heavy_atom_ang": 0.4, "binding_energy_eV": {"r²SCAN": 106.2, "HSE06": 106.32, "PBEsol": 106.09}, "shifts": [{"from": "the substrate's own line", "eV": {"r²SCAN": 2.12, "HSE06": 2.22, "PBEsol": 1.87}, "initial-state_part_in_r²SCAN_eV": 1.85, "final-state_part_in_r²SCAN_eV": 0.27}], "in_r²SCAN": {"bader_charge_without_and_with_the_hole_e": [1.2, 0.79], "correction_for_the_hole's_images_already_included_eV": 1.87}}, {"line": "Si 2p3/2", "atom": "Si6", "which_is": "surface Si bonded to H and 3 Si", "atoms_like_it_with_itself": 1, "bond_lengths_ang": {"H": [1.49], "Si": [2.36, 2.37, 2.41]}, "height_over_the_clean_face's_outermost_heavy_atom_ang": -1.3, "binding_energy_eV": {"r²SCAN": 104.09, "HSE06": 104.12, "PBEsol": 104.2}, "shifts": [{"from": "the substrate's own line", "eV": {"r²SCAN": 0.01, "HSE06": 0.02, "PBEsol": -0.03}, "initial-state_part_in_r²SCAN_eV": -0.19, "final-state_part_in_r²SCAN_eV": 0.2}], "in_r²SCAN": {"bader_charge_without_and_with_the_hole_e": [0.6, -0.71], "correction_for_the_hole's_images_already_included_eV": 1.83}}], "agreement_of_the_functionals": {"shifts_whose_sign_they_agree_on": 5, "shifts_whose_sign_they_disagree_on": 0, "other_shifts_within_0.1_eV_of_zero_in_one_or_more": 1, "their_mean_span": "0.23 eV, or 25% of the shifts' mean size"}, "clean_face's_top_atoms'_binding_energies_in_r²SCAN_eV": ["Si bonded to 4 Si, 0.0 Å deep: 104.58", "Si bonded to 3 Si, 0.7 Å deep: 103.16", "Si bonded to 4 Si, 1.3 Å deep: 104.15", "Si bonded to 4 Si, 1.8 Å deep: 104.14"], "structure": {"about": "In Å, with z along the outward normal. The atoms with lines are numbered, and the rest of the species and the slab's nearest atoms follow.", "cell_ang": [[13.315, 0.0, 0.0], [-6.657, 11.531, 0.0], [0.0, 0.0, 24.0]], "atoms": ["O1 0.00 0.00 0.00", "C2 -0.02 1.00 0.85", "C3 -1.34 1.58 1.13", "C4 1.17 1.49 1.41", "Si5 1.42 -0.25 -0.96", "Si6 -2.24 -0.29 -2.66", "C 3.62 1.18 1.95", "C 2.38 0.83 1.24", "O 2.50 -0.17 0.40", "H 4.37 1.47 1.21", "H 4.02 0.30 2.46", "H 3.47 1.99 2.67", "H 1.12 2.32 2.09", "H -2.10 0.80 1.17", "H -1.35 2.19 2.02", "H -1.61 2.22 0.26", "H -2.19 -0.30 -1.17", "Si -3.23 -2.33 -3.29", "Si -3.24 1.76 -3.29", "Si 0.02 -0.27 -3.51", "Si 1.24 -2.07 -2.55", "Si 1.29 1.53 -2.60", "Si -2.13 3.51 -2.15", "Si 4.50 -0.26 -2.27"]}, "run_times": ["the ground state of a slab in VASP, in PBEsol and then r²SCAN, with its answer to a field (102 atoms): 876 s on 16 vCPUs (AMD EPYC).", "the ground state of a slab in VASP, in PBEsol and then r²SCAN and then HSE06 (102 atoms): 998 s on 16 vCPUs (AMD EPYC).", "a core hole of a slab in VASP, in PBEsol and then r²SCAN, 6 runs (102 atoms): 372 to 872 s each on 16 vCPUs (AMD EPYC, Intel Xeon).", "a core hole of a slab in VASP, in PBEsol and then r²SCAN and then HSE06, 6 runs (102 atoms): 481 to 1,026 s each on 16 vCPUs (AMD EPYC, Intel Xeon)."]}